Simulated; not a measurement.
{"formula": "BaMg3Al2", "space_group": "C2/m", "property": "Bader charges", "method": {"name": "r²SCAN, with Bader's analysis of the density", "program": "our DFT code", "known_error": "In our tests on over 100 crystals, our DFT code's and VASP's mean charges of an element differed by 0.01 e in the median, and by about 0.3 e at most, in perchlorates, where our DFT code's match a calculation with all the electrons."}, "notes": ["Sites are numbered by element in the order of the structure's list, and are given only where an element's atoms differ by 0.05 e or more.", "A Bader charge is not an oxidation state: in a salt it's usually smaller, and in an alloy it also counts how the atoms share the space.", "Our own script averages the atoms' charges, and gives any maximum of the density on a bond between two like atoms of a non-metal or metalloid to those atoms.", "Electrons between the atoms, as in an electride, count as an atom's unless the density has a maximum there."], "structure": {"cell": {"a": 17.241, "b": 4.706, "c": 8.783, "beta": 114.16}, "sites": [["Ba", "4i", 0.154, 0, 0.0758], ["Mg", "4i", 0.0342, 0, 0.3584], ["Mg", "4i", 0.3199, 0, 0.5548], ["Mg", "4i", 0.4088, 0, 0.3248], ["Al", "4i", 0.1833, 0, 0.6694], ["Al", "4i", 0.4809, 0, 0.8418]], "relaxed_in": "r²SCAN", "starting_structure": "a calculated one from the Alexandria database"}, "values": {"mean_charges_e": {"Ba": 1.17, "Mg": 1.24, "Al": -2.44}, "charges_of_unlike_sites_e": {"Mg1": 1.24, "Mg2": 1.29, "Mg3": 1.18, "Al1": -2.83, "Al2": -2.06}, "mean_basin_volumes_Å3": {"Ba": 31.5, "Mg": 10.7, "Al": 49.5}}, "ground_state": {"method": "r²SCAN", "program": "our DFT code", "energy_above_hull_meV_per_atom": 35, "magnetic_order": "none"}, "run_times": {"this_property": ["Our DFT code, r²SCAN single point with Bader charges (12 atoms, 288 k-points): 13 s on 16 vCPUs (AMD EPYC)."]}}